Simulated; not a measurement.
{"formula": "Sr3PbBr8", "space_group": "C222", "property": "relaxed structure and formation energy", "method": {"name": "r²SCAN+rVV10", "program": "dft"}, "notes": ["A learned potential took the relaxation's first steps, and DFT finished it. No distortion of lower symmetry was looked for, except any that an order of spins or orbitals brings, so the crystal may be unstable against one.", "The values with spin–orbit coupling rest on a further run, with no atom moved. All the others leave it out. In our tests on four compounds of Pb, formation energies lay 0.12 eV per atom below measured enthalpies on average without the coupling, and 0.03 below with it.", "The hull is built from a list of measured and predicted phases of these elements, in the same method. Most of those were relaxed by a learned potential and then loosely by DFT, which in a few left the potential's cell as it was.", "Without spin–orbit coupling, which lowers free atoms of Tl, Pb, Bi and Po, the cohesive energy is too high.", "A label such as Sr1 counts that element's sites, in the structure's order.", "The formation energy is relative to fcc Sr (ferromagnetic in r²SCAN+rVV10, unlike the real metal; the moments lower that metal by about 8 meV per Sr atom), fcc Pb and solid Br₂.", "Our list of phases has no other structure of this formula, so none was compared.", "Without spin–orbit coupling, the gap in r²SCAN+rVV10 of a halide of Tl or Pb is typically about 10% too narrow.", "With spin–orbit coupling a gap in r²SCAN+rVV10 is usually too narrow, so it needn't be nearer the real one than the gap without."], "values": {"formation_energy_eV_per_atom": -2.004, "energy_above_hull_meV_per_atom": 78, "cohesive_energy_eV_per_atom": 3.74, "band_gap_eV": 4.39, "gap_is_direct": false, "least_direct_gap_eV": 4.57, "density_g_per_cm3": 3.89, "volume_Å3_per_atom": 39.5, "magnetic_order": "none", "formation_energy_with_spin_orbit_eV_per_atom": -1.977, "band_gap_with_spin_orbit_eV": 3.62, "least_direct_gap_with_spin_orbit_eV": 3.73, "dimensions_of_bonding": 3, "is_polar": false, "nearest_neighbours_Å": {"Sr–Br": 3.02, "Pb–Br": 3.03}, "neighbours": {"Sr1": "6 Br (2 at 3.03 and 4 at 3.04 Å) [SrBr₆ octahedron, angles 86 to 94°]", "Sr2": "6 Br (2 at 3.02, 2 at 3.03 and 2 at 3.05 Å) [SrBr₆ octahedron, angles 86 to 94°]", "Pb": "6 Br (2 at 3.03 and 4 at 3.04 Å) [PbBr₆ octahedron, angles 86 to 94°]", "Br1": "3 Sr at 3.03 Å", "Br2": "2 Sr at 3.02 Å and 1 Pb at 3.03 Å", "Br3": "1 Pb at 3.04 Å and 2 Sr at 3.04 and 3.05 Å"}, "lowest_mixture_of_other_formulas": [{"formula": "SrBr2", "space_group": "P4/n", "share_of_atoms": 0.75, "formation_energy_eV_per_atom": -2.424, "structure_is_from": "the Materials Project"}, {"formula": "PbBr2", "space_group": "Pnma", "share_of_atoms": 0.25, "formation_energy_eV_per_atom": -1.055, "structure_is_from": "the Materials Project"}], "energy_above_that_mixture_meV_per_atom": 78}, "structure": {"cell": {"a": 8.249, "b": 13.02, "c": 8.828}, "sites": [["Sr", "2a", 0, 0, 0], ["Sr", "4k", 0.25, 0.25, 0.7492], ["Pb", "2d", 0, 0, 0.5], ["Br", "4g", 0, 0.2328, 0], ["Br", "4h", 0, 0.2327, 0.5], ["Br", "8l", 0.2522, 0.0161, 0.7495]], "relaxed_in": "r²SCAN+rVV10", "before_relaxation": {"source": "a calculated one from the Alexandria database", "space_group": "C222", "cell": {"a": 8.389, "b": 13.768, "c": 8.916}, "sites": [["Sr", "2a", 0, 0, 0], ["Sr", "4k", 0.25, 0.25, 0.7494], ["Pb", "2d", 0, 0, 0.5], ["Br", "4g", 0, 0.2232, 0], ["Br", "4h", 0, 0.2228, 0.5], ["Br", "8l", 0.2483, 0.026, 0.7497]]}}, "notes_on_the_results": {"notes": ["Through its 6 Br, Sr1 shares edges with 4 Sr and 2 Pb. Through its 6 Br, Sr2 shares edges with 2 Sr and 2 Pb, and corners with 4 Sr (Sr–Br–Sr 171 to 172°). Through its 6 Br, Pb shares edges with 6 Sr.", "No moments survive from a start with parallel spins.", "The band gap is indirect, from a point near k = (0.46, 0, 0.5) to the zone-boundary point k = (0.5, 0.5, 0). The least direct gap lies at the zone-boundary point k = (0, 0, 0.5). Here k is in the reciprocal axes of the conventional cell."], "on_the_method": {"known_error": "On compounds with a large volume per atom in our tests, it missed measured formation enthalpies by 0.06 eV per atom and volumes by 1.7% on average. Its competing phases and elements may have used any of our builds. Put on one zero, their energies agreed within 0.13 meV per atom in nine of ten, but about one magnetic run in fifty ended in another state."}}, "run_times": {"relaxation_and_ground_state": ["The learned potential PET-MAD, first guess at the structure, which DFT may not use (12 atoms): 10 s on 4 vCPUs (AMD EPYC).", "r²SCAN+rVV10 single point, 2 runs (12 atoms): 11 s (16 k-points) and 25 s (3×3×3 k-mesh, spin-polarised) on 4 vCPUs (Intel Xeon).", "r²SCAN+rVV10 relaxation, 2 runs (12 atoms): 16 s (3×3×3 k-mesh, 6 steps) and 16 s (96 k-points, 2 steps) on 16 vCPUs.", "r²SCAN+rVV10 single point with band energies, 2 runs (12 atoms, 3×3×3 k-mesh): 10 s (bands at 33 k-points) and 12 s (bands at 24 k-points) on 16 vCPUs (Intel Xeon).", "r²SCAN+rVV10 single point with band energies (12 atoms, 3×3×3 k-mesh, bands at 10 k-points): 15 s on 4 vCPUs (Intel Xeon).", "r²SCAN+rVV10+SOC single point with band energies, 2 runs (12 atoms, 16 k-points): 22 s (bands at 10 k-points) and 23 s (with a search for the band edges over many further k-points) on 16 vCPUs (Intel Xeon).", "Together these used 30 vCPU-minutes."]}}